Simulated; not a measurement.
{"formula": "Cr2GeS4", "space_group": "Fd-3m", "property": "surface energy and work function", "of": {"face": "(1 1 1)", "termination": "half a plane of Cr, with Ge at 0.74 Å beneath it as cut"}, "method": {"name": "r²SCAN on a slab", "program": "dft", "known_error": "In our r²SCAN tests on four faces of Fe and Ni, work functions were 0.25 to 1.0 eV too low, and Fe's mean surface energy matched measurement; other magnets' are untested."}, "notes": ["The slab was started in the crystal's magnetic order, and no other was tried at the face.", "The surface stress is rough: in our test on one face of a metal, it went from 0.8 to 1.9 N/m with the mesh and the thickness.", "The moments are sizes, for each element's outermost atoms, however deep those lie. Each is within a sphere whose radius is about 0.4 of its atom's shortest bond, so a change in that bond at the face changes the value by that alone.", "The cut leaves half of one plane on each side, and a face that ends in a whole plane can have very different values.", "The cut breaks 6.6 Cr–S (2.43 Å) and 4.4 Ge–S (2.48 Å) bonds per nm², for the two new faces together.", "The slab is bare and stoichiometric. A learned potential (PET-OMat) chose its cut and starting positions, from which r²SCAN relaxed it. A reconstruction may have been missed, and no other thickness was tried.", "The remaining notes are on the crystal's structure and ground state.", "Without a U, r²SCAN can turn an insulating sulfide or selenide with moments into a metal, as r²SCAN did GaV₄S₈ in our tests, though most such metals had no gap in HSE06 either.", "r²SCAN can give a metal moments that are too large, or that the real one lacks, and can choose the wrong order."], "values": {"surface_energy_J_per_m2": 0.41, "work_function_eV": 4.57, "tensile_surface_stress_averaged_over_directions_N_per_m": 1.1, "outer_atoms_move_out_from_slab_middle_A": {"Cr": -0.67}, "moment_within_spheres_of_topmost_atoms_μB": {"Cr": 3.32}, "their_moment_within_spheres_in_the_crystal_μB": {"Cr": 2.9}}, "structure": {"origin_choice": 2, "cell": {"a": 10.28}, "sites": [["Cr", "16c", 0, 0, 0], ["Ge", "8b", 0.375, 0.375, 0.375], ["S", "32e", 0.2356, 0.2356, 0.2356]], "relaxed_in": "r²SCAN", "starting_structure": "a calculated one from the Open Quantum Materials Database", "slab": {"atoms": 56, "thickness_A": 11.9, "surface_cell": {"a": 7.27, "b": 12.59, "gamma": 90.0}}}, "ground_state": {"method": "r²SCAN", "program": "dft", "energy_above_hull_meV_per_atom": 86, "magnetic_order": "ferromagnetic"}, "run_times": {"this_property": ["The learned potential PET-OMat, first guess at the structure, which DFT may not use (14 atoms): 15 s on 4 vCPUs (AMD EPYC).", "The learned potential PET-OMat, screening and relaxations of candidate slabs, 3 runs (at most 96 atoms): from 2.1 min (1 face) to 6.0 min (7 faces) on 16 vCPUs, summing to 11 min.", "r²SCAN relaxation in a fixed cell, 5 runs (spin-polarised, cell with vacuum): from 78 s to 4.7 min (both of those: 42 atoms, 20 k-points, 7 steps) on 16 vCPUs, summing to 13 min.", "r²SCAN single point, 8 runs (spin-polarised): from 69 s (42 atoms, 48 k-points, cell with vacuum) to 5.0 min (28 atoms, 416 k-points) on 16 vCPUs, summing to 19 min.", "Together these used 12 vCPU-hours.", "These runs were for 5 cuts of its faces together."]}}